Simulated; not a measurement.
{"film": "amorphous Ga–Zn oxide (Ga:Zn = 5:1)", "defect": "one added H", "method": "Plane-wave PAW DFT in VASP 6.6.1, with the potentials In_d, Ga_d_GW, Zn, O and H, at 450 eV, in a periodic amorphous cell of about 72 metal atoms, made self-consistent at the one k-point (¼, ¼, ¼). Each run begins with a rough one in PBEsol, which in a charged cell gives a BRMIX warning, as it starts from neutral atoms. Every run is a single point at a structure that r²SCAN relaxed in our DFT code, in a cell that a learned potential had quenched. A defect's structure is a minimum from a search about one site. It needn't be the lowest there, nor its charge the stable one. The cell has one defect for about 100 O, and a uniform background cancels any charge. Its O are matched to the perfect film's by the least movement, which also names any vacant site, and a distance from the defect is from the nearest of that site and its H. r²SCAN and LAK are meta-GGAs, and HSE06 is a screened hybrid. A quadrupole coupling, as NMR sees it, is C_Q = eQV_zz/h, where V_zz is the largest principal value in size of the electric field gradient at the nucleus, with the atoms at rest and no spin. η is that tensor's asymmetry, from 0 to 1, and near 1 the sign of C_Q means little. Q is 2.85783 for ²H, −25.58 for ¹⁷O, 772 for ¹¹⁵In, 107 for ⁷¹Ga and 122 for ⁶⁷Zn, in mb (Pyykkö, Mol. Phys. 116, 1328, 2018), the last good to 8%. The cores are frozen, so their polarisation is left out. The atoms described are any H, any hydroxyl's O, the nearest metal to any H on metal and, where electrons are trapped, the nearby metal or pair of metals whose spheres gain most s electrons in r²SCAN. Beside an H, those must also match the metals that hold the electrons in our DFT code. If that leaves no O or no metal, the most changed one is added, which is that within 4 Å whose 1s level the defect moves most, up or down. In, Ga and Zn count as bonded to O within 2.65, 2.35 and 2.5 Å, and to H within 2.45, 2.2 and 2.25, and H to O within 1.3.", "film's_making": "The film is modelled by 8 cubic, periodic and stoichiometric cells of 174 atoms, with no surface and no hydrogen of their own. A learned potential cooled each from a melt, at 10 K/ps from 1,900 to 700 K, at no pressure. r²SCAN relaxed the cells to zero pressure, though a cube keeps a shear stress of about 1 GPa, and aged them: it put a vacancy (neutral, and +2) or a proton at each O, or a hydride beside each metal atom, relaxed, undid that and relaxed again, and kept any form that was over 0.04 eV lower with no O–O or metal–metal bond. A wider search can still find lower ones. A sputtered or ALD film isn't made so, and its structure may differ.", "known_errors": "Against PySCF's r²SCAN with all electrons in 11 small molecules, the gradients at In, Ga and Zn were on average 10 to 12% too small with the usual potentials, and 2 to 4% with semicore ones, which free the next s and p shells. With either they were about 4% too small at O, and 3% too large at H. In four cells of amorphous InGaZnO₄, semicore potentials raised In's by 10%, Ga's by 9% and Zn's by 4%. No value here is corrected for that. In five defects' cells with the usual potentials, a cutoff of 600 eV or four k-points moved an element's in r²SCAN by under 1% on average. No larger cell was tried, and no second code has repeated a film.", "lab_check": "Against seven measured couplings of Zn, Ga and O in crystalline oxides and hydroxides, r²SCAN's median miss was 20%, which misses our bar of 15%, LAK's 20% and HSE06's 18%. r²SCAN's were 20 to 26% too small at three Ga, 43% at the one Zn, and up to 17% too large at three O. With semicore potentials, which we tried afterwards, its median miss was 18%. We found none at In or H, or in a film.", "series": "Quadrupole couplings: added H atoms in amorphous Ga–Zn oxide (Ga:Zn = 5:1)", "cell": {"name": "cell 4, site 130", "atoms_with_no_defect": "Ga60 Zn12 O102", "side_Å": 12.78, "film's_density_g/cm³": 5.2}, "charge": "−1", "hydrogen_is": "H on metal", "atoms_within_4_Å_of_the_defect_or_described_below,_by_their_numbers_in_this_cell,_xyz_in_Å": "H 174: 0.00 0.00 0.00; Ga 3: 0.02 -0.96 -1.23; O 111: 2.27 0.58 -0.08; Ga 55: -1.25 1.66 -1.51; O 117: -1.17 -2.25 -0.54; O 130: -0.74 0.22 -2.50; O 137: -0.57 0.93 2.38; Ga 34: 1.51 2.23 0.23; Ga 39: -1.60 -1.97 1.25; Zn 61: 2.53 -1.05 0.84; O 145: 0.07 2.76 -0.82; O 151: -2.51 1.60 -0.18; O 141: -2.63 -0.48 1.41; O 156: -0.11 -1.92 2.36; Ga 49: -2.16 1.45 1.64; O 131: 1.23 -2.14 -1.96; O 123: 1.85 -2.79 0.60; Ga 9: -0.21 -0.65 3.72; O 171: 1.56 2.84 1.98; Ga 50: 0.67 1.93 3.31", "about_this_form": ["This form came from a search for H on metal, which usually isn't the lowest at this charge: in r²SCAN a hydroxyl beside a metal–metal bond is often lower."], "nuclei": [{"nucleus": "²H of atom 174", "is": "an H on metal", "neighbours_(and_how_many_O_each_metal_has)": "Ga at 1.56 Å (3 O); nearest O at 2.35 and 2.59 Å", "C_Q_MHz": {"r²SCAN": 0.071, "LAK": 0.074, "HSE06": 0.072}, "η": {"r²SCAN": 0.06, "LAK": 0.06, "HSE06": 0.07}}, {"nucleus": "¹⁷O of atom 171", "is": "the most changed O within 4 Å", "neighbours_(and_how_many_O_each_metal_has)": "Ga at 1.84 Å (4 O), Ga at 1.85 Å (4 O), Ga at 1.92 Å (5 O)", "from_the_defect_Å": 3.8, "in_the_perfect_film": "Ga at 1.83 Å (4 O), Ga at 1.90 Å (5 O), Ga at 1.95 Å (5 O)", "moved_from_there_Å": 0.23, "in_the_perfect_film_in_r²SCAN": {"C_Q_MHz": 5.26, "η": 0.24}, "C_Q_MHz": {"r²SCAN": 6.25, "LAK": 5.88, "HSE06": 6.44}, "η": {"r²SCAN": 0.52, "LAK": 0.55, "HSE06": 0.51}}, {"nucleus": "⁷¹Ga of atom 3", "is": "the nearest metal to an H on metal", "neighbours": "O at 1.85, 1.88 and 1.89 Å; H at 1.56 Å; nearest metal Ga at 2.92 Å", "from_the_defect_Å": 1.56, "in_the_perfect_film": "O at 1.81, 1.84, 1.85 and 1.87 Å; nearest metal Zn at 2.98 Å", "moved_from_there_Å": 0.44, "in_the_perfect_film_in_r²SCAN": {"C_Q_MHz": 13.1, "η": 0.51}, "C_Q_MHz": {"r²SCAN": -27.0, "LAK": -27.1, "HSE06": -27.8}, "η": {"r²SCAN": 0.62, "LAK": 0.61, "HSE06": 0.61}}], "other_atoms_within_4_Å": {"columns": "the atom (and its neighbours), its distance from the defect in Å, C_Q in MHz in the perfect film in r²SCAN, the same here in r²SCAN, LAK and HSE06, and η here in r²SCAN", "rows": ["O 111 (Ga2Zn) 2.35 5.80 5.05 4.75 5.22 0.70", "Ga 55 (4 O, was 5 O) 2.57 -21.2 16.3 16.3 16.7 0.88", "O 117 (Ga3) 2.59 5.49 4.08 3.76 4.27 0.46", "O 130 (Ga3) 2.62 5.20 5.05 4.63 5.30 0.18", "O 137 (Ga3) 2.62 5.31 3.91 3.64 4.07 0.91", "Ga 34 (4 O, was 5 O) 2.71 -5.7 20.1 20.1 20.7 0.09", "Ga 39 (4 O) 2.83 7.2 5.5 5.4 5.5 0.80", "Zn 61 (3 O) 2.86 49.3 52.0 53.0 52.4 0.43", "O 145 (Ga2Zn2) 2.88 -2.32 -3.34 -3.17 -3.49 0.57", "O 151 (Ga3) 2.98 5.15 5.72 5.38 5.90 0.03", "O 141 (Ga3) 3.02 6.06 5.55 5.17 5.75 0.61", "O 156 (Ga3) 3.04 5.87 6.10 5.74 6.30 0.12", "Ga 49 (5 O) 3.08 19.6 16.0 -16.1 -16.5 1.00", "O 131 (Ga3) 3.15 3.44 4.40 4.11 4.62 0.87", "O 123 (Ga2Zn) 3.40 5.33 5.96 5.64 6.10 0.11", "Ga 9 (5 O, was 4 O) 3.79 -19.1 -9.3 -9.4 -9.6 0.92", "Ga 50 (4 O) 3.89 -17.1 10.1 10.1 10.6 0.12"]}, "run_times": ["r²SCAN ground state, with core levels and field gradients, in VASP, 2 runs (174 to 175 atoms): 527 to 609 s each on 16 vCPUs (AMD EPYC, Intel Xeon).", "LAK ground state, with core levels and field gradients, in VASP (175 atoms): 724 s on 16 vCPUs (AMD EPYC).", "HSE06 ground state, with core levels and field gradients, in VASP (175 atoms): 5,177 s on 16 vCPUs (AMD EPYC)."]}